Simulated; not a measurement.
{"series": "Loss of I from LaIₙ as a radical, in the gas", "what_changes": "the number of ligands, n", "about": "These values are gathered from the members' own records, and the series may have further members that aren't given here. A pair of members is compared in the methods that have both. The methods disagree on it if two put it in opposite orders, each by more than any stated margin, and it's otherwise too close to tell if one is within that margin. Signs are counted likewise. A percentage is null where the mean size is within the margin. Agreement between methods doesn't show that they're right.", "quantities": [{"quantity": "the reaction's enthalpy at 298 K, in kJ/mol", "methods_and_checks": ["Single points, in Gaussian bases, on PBE0-D3(BJ) structures, with shared vibrational and spin–orbit terms. CCSD(T) is in a triple-zeta basis, with MP2's correction to quadruple zeta. A member may never have been made. The check that follows covers only the members that are marked as within it. On 30 measured transition metals' bond enthalpies (nearly all to F, Cl or methyl, and none of them to Zr or Hf), ωB97M-V is off by a mean of 18 kJ/mol (4.8%), and passes the marks that were set beforehand."], "members": [{"member": "LaI3", "ωB97M-V": 372.8, "PBE0-D3(BJ)": 372.8, "r²SCAN-D4": 372.5, "ωB97M(2)": 379.2, "CCSD(T)": 373.0}, {"member": "LaI2", "note": "In ωB97M-V, LaI is a mixture of spins (⟨S²⟩ is 0.46, against 0.00 for a pure singlet), and its energy isn't corrected for that. The methods disagree on the spin of LaI: the triplet is lower in PBE0-D3(BJ) and r²SCAN-D4. Every value is for the singlet.", "ωB97M-V": 357.2, "PBE0-D3(BJ)": 370.1, "r²SCAN-D4": 369.1, "ωB97M(2)": 367.9, "CCSD(T)": 355.1}], "agreement": {"margin": 4.0, "all methods": {"on_each_member's_sign": {"agree": 2, "disagree": 0}, "on_each_pair's_order": {"agree": 0, "disagree": 0, "too_close_to_tell": 1}}, "PBE0-D3(BJ) against ωB97M-V": {"on_each_member's_sign": {"agree": 2, "disagree": 0}, "on_each_pair's_order": {"agree": 0, "disagree": 0, "too_close_to_tell": 1}, "mean_difference": 6.45, "mean_absolute_difference_as_percent_of_the_mean_size": 1.8, "mean_absolute_difference_in_changes_between_members_as_percent_of_their_mean_size": 82.7}, "r²SCAN-D4 against ωB97M-V": {"on_each_member's_sign": {"agree": 2, "disagree": 0}, "on_each_pair's_order": {"agree": 0, "disagree": 0, "too_close_to_tell": 1}, "mean_difference": 5.8, "mean_absolute_difference_as_percent_of_the_mean_size": 1.7, "mean_absolute_difference_in_changes_between_members_as_percent_of_their_mean_size": 78.2}, "ωB97M(2) against ωB97M-V": {"on_each_member's_sign": {"agree": 2, "disagree": 0}, "on_each_pair's_order": {"agree": 1, "disagree": 0}, "mean_difference": 8.55, "mean_absolute_difference_as_percent_of_the_mean_size": 2.3, "mean_absolute_difference_in_changes_between_members_as_percent_of_their_mean_size": 27.6}, "CCSD(T) against ωB97M-V": {"on_each_member's_sign": {"agree": 2, "disagree": 0}, "on_each_pair's_order": {"agree": 1, "disagree": 0}, "mean_difference": -0.95, "mean_absolute_difference_as_percent_of_the_mean_size": 0.3, "mean_absolute_difference_in_changes_between_members_as_percent_of_their_mean_size": 14.7}}}, {"quantity": "the length of the bond that breaks, in Å", "methods_and_checks": ["Relaxed in PBE0-D3(BJ), in the DFT code. On 33 measured gas-phase bond lengths, PBE0-D3(BJ) is off by a mean of 0.009 Å (0.5%), and passes the marks that were set beforehand."], "members": [{"member": "LaI3", "PBE0-D3(BJ)": 2.948}, {"member": "LaI2", "PBE0-D3(BJ)": 2.929}]}]}